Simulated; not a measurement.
{"material": "amorphous Ge₂₆Ag₇Te₄₃Se₂₄", "nominal_atomic_percent": {"Ag": 7.0, "Ge": 26.0, "Se": 24.0, "Te": 43.0}, "how_its_cells_were_made": "The learned potential PET-MAD-S 1.6 cooled 6 melts of about 100 atoms (starting temperature 900 to 1100 K) at 6.8 to 8.3 K/ps, under 1 GPa and with its pressure corrected to DFT's, to 45% of their starting temperature, and then to 300 K in a few ps. VASP, in r²SCAN+rVV10 without spin, then relaxed each glass's atoms and volume at 0 K. The melts were cooled under a load, which was chosen to bring six trial glasses near their measured densities. So fast a quench leaves more disorder than a real glass has, and the composition may really crystallise or unmix.", "cell": "Number 6 of 6. One cell's values scatter about the glass's.", "atoms_in_the_cell": {"Ag": 8, "Ge": 26, "Se": 24, "Te": 43}, "structure": {"method": "A learned potential's quench, last relaxed in r²SCAN+rVV10 by our DFT code.", "cubic_cell_side_angstrom": 14.573, "positions_angstrom": {"Ag": [[10.56, 8.38, 12.17], [12.25, 10.87, 12.93], [9.81, 5.27, 0.65], [13.76, 14.55, 2.11], [14.2, 1.29, 7.0], [8.81, 6.19, 12.64], [5.39, 1.46, 10.12], [2.99, 9.28, 10.07]], "Ge": [[1.05, 1.68, 3.79], [13.37, 9.45, 6.35], [8.54, 8.35, 3.8], [2.33, 6.23, 13.14], [5.93, 7.27, 7.36], [6.59, 4.7, 9.92], [14.35, 9.62, 12.02], [9.49, 2.42, 11.25], [11.94, 6.93, 4.08], [13.75, 10.03, 8.7], [9.52, 14.13, 8.98], [6.21, 10.97, 14.05], [2.48, 5.51, 9.91], [13.58, 13.82, 9.84], [8.73, 3.53, 9.07], [7.61, 13.48, 12.46], [1.01, 12.81, 13.4], [3.29, 9.23, 6.04], [1.23, 6.56, 4.29], [11.0, 13.88, 0.12], [5.74, 11.34, 3.3], [4.16, 4.45, 2.02], [7.72, 2.69, 12.93], [6.86, 4.22, 4.47], [10.32, 10.62, 7.6], [2.53, 1.28, 0.78]], "Se": [[4.41, 2.74, 0.39], [6.72, 9.47, 6.89], [3.6, 6.99, 6.95], [0.37, 8.39, 9.93], [0.35, 12.09, 8.88], [11.55, 10.18, 9.61], [11.78, 0.15, 8.43], [7.34, 5.55, 6.44], [9.68, 10.88, 12.21], [10.07, 5.55, 3.41], [9.72, 14.53, 11.41], [2.85, 0.16, 2.81], [1.89, 10.84, 12.39], [6.62, 7.1, 9.64], [12.14, 7.37, 6.45], [6.16, 0.95, 12.61], [13.84, 6.26, 2.88], [3.8, 7.09, 11.47], [6.35, 5.4, 2.42], [10.89, 8.77, 3.05], [8.53, 13.75, 0.26], [2.73, 14.49, 13.33], [8.56, 12.04, 8.35], [0.4, 7.76, 13.61]], "Te": [[5.46, 8.6, 0.32], [0.4, 1.43, 9.61], [0.61, 5.26, 6.63], [5.76, 13.14, 5.22], [13.18, 13.53, 12.45], [9.14, 8.44, 6.65], [3.2, 4.01, 4.37], [11.54, 7.24, 14.56], [9.35, 3.29, 4.41], [13.05, 10.68, 1.09], [0.19, 2.36, 1.13], [11.2, 2.01, 0.6], [11.01, 3.87, 7.45], [10.01, 6.43, 10.14], [2.16, 12.85, 5.85], [1.57, 4.03, 12.07], [11.49, 12.9, 2.58], [8.92, 10.84, 0.12], [8.16, 7.89, 0.27], [4.35, 9.13, 3.62], [3.49, 0.26, 7.28], [8.3, 10.99, 3.28], [5.32, 2.14, 4.62], [2.61, 6.35, 1.18], [4.99, 12.6, 1.11], [7.67, 0.1, 3.91], [11.82, 3.05, 12.24], [7.62, 1.19, 8.19], [0.74, 12.23, 1.34], [3.9, 10.81, 7.96], [8.54, 2.85, 0.85], [5.5, 10.45, 11.53], [5.62, 12.73, 10.06], [13.34, 3.53, 5.61], [13.32, 5.75, 13.03], [4.41, 3.78, 8.88], [14.34, 13.98, 4.98], [6.34, 4.86, 12.56], [12.3, 4.83, 9.82], [10.23, 14.41, 4.93], [0.85, 9.35, 4.76], [3.0, 14.36, 9.95], [11.87, 11.49, 5.74]]}}, "density": {"method": "The volume that VASP's r²SCAN+rVV10 gave after the learned potential's quench.", "known_error": "It was about 4% under the measured density in 32 chalcogenide glasses and films.", "g_per_cm3": 5.44}, "thermal_conductivity": {"method": "Calculated by the harmonic theory of Allen and Feldman, in r²SCAN+rVV10 without spin, by our plane-wave PAW DFT code. That relaxed the cell's atoms again at its volume, to 0.003 eV/Å, and found its force constants by perturbation theory, at 420 eV and Γ. They were interpolated to 4×4×4 wavevectors, with the long-ranged forces of the Born charges. A mode's diffusivity sums its couplings to the others by the heat flux, and we gave that sum's delta function a Gaussian's standard deviation of 0.32 meV, which is four spacings of the lower half of the modes. The modes have Bose–Einstein statistics, and the structure is frozen at every temperature. Anharmonicity, the long free paths of sound waves, any electrons' heat and a film's interfaces are left out.", "known_error": "It usually reads low, and it failed its check on changes. For about 35 chalcogenide glasses and films at room temperature, it gave a median of about 0.75 of the measured value, and 0.6 to 1.15 for eight in ten. Most bulk selenides read about 0.7, as did Ge₂Sb₂Te₅, the best-measured film, while one laboratory's films and two Te-rich glasses mostly read high. It followed the changes among bulk Ge–Ga–Se glasses, but among like tellurides it did worse than assuming none. Other temperatures are unchecked, and many such glasses soften or crystallise below 600 K.", "at_300_k_w_per_m_k": 0.147, "along_x_y_and_z_at_300_k_w_per_m_k": [0.154, 0.142, 0.145], "by_temperature_w_per_m_k": {"100 K": 0.137, "150 K": 0.143, "200 K": 0.145, "250 K": 0.146, "300 K": 0.147, "400 K": 0.148, "500 K": 0.148, "600 K": 0.148}}, "dielectric_response": {"method": "Perturbation theory in r²SCAN+rVV10 by our DFT code, on one shifted k-point, with the ions' part from the harmonic modes at Γ. One soft mode can dominate that part in a cell.", "known_error": "These weren't checked against measurements, and defect levels in a quenched cell's gap can inflate them. In 99 chalcogenide cells the electronic constant was a median 6% above that of a method in VASP, and the static one 9%. In this cell, the program warned that the k-points may be too few for this response.", "electronic_dielectric_constant": 14.4, "static_dielectric_constant": 23.9, "mean_born_charges_e": {"Ag": 0.89, "Ge": 2.34, "Se": -1.85, "Te": -0.55}}, "run_times": ["r²SCAN+rVV10 relaxation, perturbation theory with a field and Allen–Feldman sums in our DFT code (101 atoms): 4,518 s on 16 vCPUs (Intel Xeon)."]}